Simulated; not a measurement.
{"formula": "LaVO4", "space_group": "I4_1/amd", "property": "point defect", "of": {"defect": "V on La's site"}, "method": {"name": "HSE06 supercell at one k-point, with the atoms held where r²SCAN left them after a search in PBEsol, and corrected for its size", "program": "VASP 6.6.1, with our DFT code for the band gap and the permittivities, and pydefect 0.10.1 for the correction", "known_error": "This sort of defect wasn't checked systematically, but donors' levels deeper than 0.1 eV were 0.3 eV from measured ones on average, and anion vacancies' 0.5 eV."}, "notes": ["Charges from +3 to −2 were calculated, in a supercell of 48 atoms whose images lie 9.9 Å apart. There, at one mean-value k-point, away from Γ, VASP relaxed 28 defect structures with PBEsol, and then, with r²SCAN, the best at each charge that the defect held. A relaxation stops, often at its first step in the second functional, once it is predicted to gain under 4 meV more in the first or 8 meV in the second, and that gain is counted. One that runs out of steps may have up to 50 meV left. The size correction (after Kumagai and Oba) uses a static permittivity of 10.5 to 14.9 by axis.", "Where V has a partly filled d or f shell, its levels are less sure, since its structures and spins are r²SCAN's, and a hybrid too can misplace such a shell.", "In such a compound of V, HSE06's gap may be too wide as well as too narrow, and the levels' depths err with it.", "The remaining notes are on the crystal's structure and ground state.", "In our tests on thirteen oxides of pentavalent V, the gap in r²SCAN was from 13% narrower than the measured one to 30% wider, and more often wider."], "caution": "Some of these results are doubtful; see the notes after them.", "structure": {"origin_choice": 2, "cell": {"a": 7.468, "c": 6.543}, "sites": [["La", "4a", 0, 0.75, 0.125], ["V", "4b", 0, 0.25, 0.375], ["O", "16h", 0, 0.0731, 0.2088]], "relaxed_in": "r²SCAN", "starting_structure": "a calculated one from the Materials Project"}, "values": {"host_band_gap_eV": 4.58, "stable_charges": [2, 1, 0, -1], "transition_levels": [{"charges": "+2/+1", "above_valence_band_eV": 1.16, "below_conduction_band_eV": 3.43}, {"charges": "+1/0", "above_valence_band_eV": 2.4, "below_conduction_band_eV": 2.18}, {"charges": "0/-1", "above_valence_band_eV": 3.34, "below_conduction_band_eV": 1.25}]}, "ground_state": {"method": "r²SCAN", "program": "our DFT code", "energy_above_hull_meV_per_atom": 0, "magnetic_order": "none"}, "notes_on_the_results": {"notes": ["VASP then ran HSE06 on four of the defect's structures and on the perfect cell, with the atoms held. Those are the states that were stable in r²SCAN or might become so, and the hybrid hasn't tested any other charge. The valence-band top is the perfect cell's highest level, moved by r²SCAN's step from its k-point to the true top, and the gap of 4.6 eV is HSE06's by our DFT code.", "As the Fermi level rises through the gap, the defect's charge goes from +2 to +1, then 0, then −1. (+2/+1) lies 1.16 eV above the valence-band top and 3.43 eV below the conduction-band bottom. (+1/0) lies 2.40 eV above the valence-band top and 2.18 eV below the conduction-band bottom. (0/−1) lies 3.34 eV above the valence-band top and 1.25 eV below the conduction-band bottom.", "Counting from the valence-band top, the study from r²SCAN's energies, in the same gap, has (+2/+1) at 1.75 eV; (+1/0) at 2.52 eV; (0/−1) at 3.36 eV.", "At a charge of +2, it has 6 O at 1.79 to 2.16 Å, where La had 8 O at 2.47 to 2.55 Å, and lies 0.4 Å off the site, and 2 O atoms have moved 0.9 Å towards the defect's site. At a charge of +1, with one unpaired electron and 89% of the atoms' spin on one V, it has 5 O at 1.84 to 2.54 Å, where La had 8 O at 2.47 to 2.55 Å, and lies 0.8 Å off the site. At a charge of 0, with two unpaired electrons and 94% of the atoms' spin on one V, it has 6 O at 1.97 to 2.28 Å, where La had 8 O at 2.47 to 2.55 Å, and lies 0.3 Å off the site. At a charge of −1, with three unpaired electrons and 89% of the atoms' spin on one V, it has 5 O at 2.06 to 2.21 Å, where La had 8 O at 2.47 to 2.55 Å, and lies 0.6 Å off the site.", "At a charge of +2, HSE06 leaves a force of 1.0 eV/Å, net of any in the perfect cell, on an atom, so that state might gain up to some tenths of an eV by relaxing.", "Places off the site weren't searched at a charge of +2, and so small an ion may lie lower at one. Only the nearest neighbours are listed, so longer bonds may be left out."]}, "run_times": {"this_property": ["Our DFT code, r²SCAN single point (12 atoms, 45 k-points): 4 s on 4 vCPUs (AMD EPYC).", "Our DFT code, HSE06 single point with band energies (12 atoms, 3×3×3 k-mesh, bands at 1 k-point): 13 s on 16 vCPUs (AMD EPYC).", "Our DFT code, r²SCAN single point with band energies (12 atoms, 5×5×5 k-mesh, bands at 4 k-points): 5 s on 4 vCPUs (AMD EPYC).", "Our DFT code, r²SCAN DFPT Γ-point phonons, permittivity and Born charges with their ground state (12 atoms, 45 k-points, 45-point k-mesh for the density and further k-points of its own for the field's response): 10 s on 16 vCPUs (AMD EPYC).", "pydefect, finite-size charge corrections, 28 runs: 2 to 3 s each on 4 vCPUs, summing to 60 s.", "Its runs, timed or not, include those on the perfect crystal, and the semilocal search for the defect's structures."]}}